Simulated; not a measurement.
{"material": "amorphous SiO₂/largely crystalline HfO₂ with an oxide layer of 50% Al and 50% Ba", "family": "dipole layers between amorphous silica and largely crystalline hafnia", "design": {"dopant": "Ba", "codopant": "Al", "share": 50}, "added_cations_1e14_per_cm2": {"Al": 3.63, "Ba": 3.63}, "method": "Learned potentials made this structure. NEP89 quenched the two films, and PET-MAD relaxed them, and then, with every mass set to 25 u, melted the middle of the stack at 5000 K, held it at 3200 K for 4.5 ps, cooled it to 1400 K in 9 ps and then to 100 K, and relaxed it. r²SCAN at 500 eV (PAW, Γ point, dipole correction) then relaxed it for up to 12 steps, towards 0.12 eV/Å. Atoms tagged 0 stayed where the potentials put them, and those tagged 2 moved as one body. The undoped stacks' and crystalline oxides' values were calculated beforehand in the DFT code, with the same PAW files. A threshold shift is the vacuum step of a blank, which is the same stack with a layer of HfO₂, less this stack's.", "check_against_measurements": "This method missed its check: for six elements, differences between mean shifts were 0.32 V off, where 0.25 was allowed and predicting no change gives 0.44. That supports a large change's direction, and not its size. The other quantities are unchecked. Measured with Al alone, in other stacks: +40 mV for each 10¹⁴/cm² (Suarez-Segovia et al., IEEE Electron Device Letters), and +0.12 V for 0.56 nm of its oxide (Zheng et al., IEEE Transactions on Electron Devices, 2022). No measured shift was compared for Ba.", "limits": "There is no silicon channel, gate metal or fixed charge, and the layer was put at the interface by hand. The potentials have no explicit long-range electrostatics. PET-MAD's energies favour large dipoles more than r²SCAN's do, so it probably exaggerates differences between layers. The slab's free faces can set its gap. The melt's height is fixed by an assumed volume for each oxide, which the added thickness mostly repeats.", "note": "This is one small glass. Its step scatters from glass to glass by 0.6 to 1.2 V, depending on the layer, so only the mean of many is a prediction. A state's shares are as the DFT code divides it among the atoms, and another division would give other shares.", "zero_of_the_shifts": "The blank only adds HfO₂ to HfO₂, which should shift nothing, yet its vacuum step lies 0.26 ± 0.05 V from that of the stack with no layer, for an unknown cause. So the zero of these shifts is unsure by about that much, and those from the blank were mostly more negative than the measured ones.", "threshold_shift_of_all_cells_V": {"mean": -0.695, "standard_error": 0.081, "cells": 128, "mean_from_the_stack_with_no_layer": -0.43}, "r2SCAN": {"vacuum_step_hafnia_less_silica_eV": -0.445, "slab_gap_eV": 4.163, "highest_filled_state_shares": {"Si": 0.0, "O": 0.93, "Hf": 0.01, "Al": 0.03, "Ba": 0.03}, "lowest_empty_state_shares": {"Si": 0.01, "O": 0.4, "Hf": 0.58, "Al": 0.0, "Ba": 0.0}, "threshold_shift_V": -1.408, "largest_force_left_eV_per_angstrom": 0.108, "dopants": {"Al": {"effective_coordination_number": 4.4, "oxygen_bond_angstrom": 1.807, "share_of_its_oxygens_on_Si": 0.19, "share_of_its_oxygens_on_Hf": 0.69}, "Ba": {"effective_coordination_number": 5.52, "oxygen_bond_angstrom": 2.724, "share_of_its_oxygens_on_Si": 0.42, "share_of_its_oxygens_on_Hf": 0.63}}, "Si_O_Si_bridges": 44, "oxygens_on_one_Si": 8, "O_O_bonds": 0}, "structure_from_the_learned_potentials": {"cell_angstrom": [10.5, 10.5, 29.0], "elements": "Si Si Si O O O O O Si O O O O O O O O O Si O Si O O O Si O O O O O Si O Si O O Si Si O Si Si Si O O O Si O O O Si O O Si O Si Si O O O O O O O O Si O O O Si Si O Si Si Hf O O Hf Hf O Hf O O O O O O Hf O Hf O Hf Hf O O Hf Hf O O O O Hf O O Hf O O O O Hf Hf Hf O Hf O O O O O Hf O O O O O Hf O Hf Hf O Hf O O O Hf O Hf O O O O O Hf O O O O Al Ba Al Ba Al O Al O Ba O O O O O Ba O O", "tags": "101000110010010110110100101010110101100011110110011011010001100101011000122122212221121222221212122211121121112211112121112121221111222221211121111111111111111111", "positions_angstrom": [[5.482, 9.28, 10.815], [5.356, 6.507, 5.871], [5.552, 1.491, 9.23], [4.18, 5.397, 5.71], [1.628, 4.806, 5.638], [1.114, 8.47, 7.805], [5.012, 2.211, 10.623], [6.416, 9.105, 12.065], [8.049, 5.33, 6.082], [6.78, 2.412, 8.535], [9.74, 0.605, 12.073], [6.089, 2.103, 6.018], [2.906, 4.525, 7.934], [7.302, 1.888, 11.742], [0.042, 10.028, 6.006], [9.396, 3.318, 11.857], [4.815, 6.554, 12.612], [6.75, 5.894, 5.277], [3.078, 5.577, 9.141], [9.077, 9.914, 15.814], [1.043, 8.726, 6.212], [5.516, 7.988, 9.781], [2.514, 9.02, 5.653], [9.442, 9.755, 8.339], [0.289, 1.978, 9.422], [4.476, 9.098, 7.557], [3.853, 9.356, 11.252], [7.927, 3.803, 6.591], [1.612, 10.018, 12.57], [8.487, 1.21, 6.788], [10.092, 4.353, 10.815], [1.247, 1.145, 10.439], [0.017, 8.71, 8.962], [0.232, 5.418, 11.914], [3.513, 2.834, 5.997], [0.614, 10.497, 11.392], [8.856, 1.835, 11.42], [0.571, 7.324, 5.552], [4.574, 1.642, 6.37], [4.758, 7.742, 8.391], [5.834, 2.563, 12.004], [9.218, 1.729, 9.838], [5.89, 0.01, 9.787], [7.4, 1.371, 15.295], [0.358, 5.767, 5.991], [0.597, 3.522, 9.814], [0.483, 9.205, 10.425], [5.62, 6.753, 7.453], [9.351, 6.058, 8.517], [1.776, 5.852, 10.06], [9.042, 5.052, 9.778], [4.083, 9.208, 5.976], [4.299, 5.225, 10.155], [1.754, 5.961, 11.67], [9.804, 0.37, 7.21], [9.663, 7.404, 9.319], [4.896, 7.964, 5.251], [0.142, 5.61, 7.612], [4.504, 1.344, 7.975], [9.822, 2.004, 16.262], [5.522, 2.169, 13.546], [0.369, 1.413, 7.914], [4.37, 0.25, 5.552], [4.458, 5.223, 11.787], [9.456, 5.36, 5.256], [2.059, 7.444, 12.247], [3.315, 7.041, 8.557], [2.844, 8.912, 12.428], [8.649, 0.912, 16.198], [8.207, 6.273, 7.403], [3.06, 4.377, 6.31], [7.349, 2.369, 6.999], [3.969, 6.832, 14.586], [9.928, 5.128, 23.692], [6.431, 7.935, 23.748], [6.417, 2.272, 18.293], [1.181, 9.086, 23.317], [9.93, 10.378, 23.694], [8.179, 3.836, 23.321], [3.053, 0.953, 16.401], [1.18, 7.616, 21.926], [1.178, 5.092, 21.734], [2.928, 5.129, 23.688], [9.898, 3.722, 19.85], [2.883, 4.948, 12.291], [2.93, 1.253, 22.218], [9.829, 0.958, 20.062], [8.182, 9.085, 23.321], [6.427, 2.686, 23.749], [6.429, 1.249, 22.223], [1.179, 3.836, 23.316], [8.177, 2.365, 21.935], [4.478, 2.78, 18.57], [2.93, 6.503, 22.218], [8.067, 4.927, 19.541], [4.688, 10.342, 21.736], [6.57, 8.893, 20.075], [2.931, 7.939, 23.744], [4.685, 5.093, 21.736], [4.68, 3.836, 23.319], [6.439, 3.708, 19.804], [1.248, 5.969, 18.152], [1.013, 10.08, 19.685], [8.18, 7.616, 21.932], [7.288, 6.007, 17.814], [8.245, 3.466, 18.027], [8.179, 5.089, 21.738], [3.098, 6.996, 18.092], [8.142, 10.001, 19.531], [2.759, 1.852, 18.058], [4.682, 7.617, 21.93], [9.927, 1.25, 22.221], [0.903, 0.672, 18.069], [7.226, 4.488, 14.831], [3.01, 6.124, 20.075], [6.482, 6.287, 20.12], [8.179, 10.34, 21.739], [5.953, 5.286, 16.277], [6.429, 5.126, 23.695], [8.213, 0.872, 17.866], [9.842, 8.899, 19.572], [8.449, 7.212, 15.093], [1.178, 10.342, 21.734], [9.938, 2.272, 18.386], [9.933, 7.938, 23.744], [4.948, 10.042, 19.559], [4.683, 9.086, 23.319], [1.177, 2.365, 21.927], [1.195, 4.662, 19.674], [4.727, 8.221, 18.542], [6.529, 0.969, 20.069], [9.876, 6.278, 19.965], [6.431, 6.5, 22.222], [4.68, 2.367, 21.929], [9.929, 6.501, 22.22], [6.43, 10.376, 23.697], [2.931, 10.379, 23.687], [2.764, 3.52, 20.096], [2.928, 2.689, 23.742], [5.631, 7.237, 15.467], [4.491, 4.504, 19.734], [2.994, 0.492, 19.747], [9.93, 2.688, 23.746], [10.096, 7.64, 17.112], [5.885, 3.161, 16.511], [6.521, 2.861, 14.884], [5.21, 10.239, 15.393], [8.633, 8.284, 16.44], [9.672, 5.192, 15.943], [0.128, 7.402, 18.742], [5.404, 0.447, 17.893], [6.475, 7.518, 18.785], [1.21, 3.235, 18.013], [1.278, 9.706, 15.75], [7.581, 8.665, 17.85], [1.735, 8.417, 18.846], [5.696, 4.201, 12.048], [2.8, 7.425, 16.154], [4.531, 5.51, 17.944], [7.433, 6.938, 12.901], [3.476, 8.858, 13.897], [4.292, 5.02, 15.165]]}, "structure_after_r2SCAN": {"cell_angstrom": [10.5, 10.5, 29.0], "elements": "Si Si Si O O O O O Si O O O O O O O O O Si O Si O O O Si O O O O O Si O Si O O Si Si O Si Si Si O O O Si O O O Si O O Si O Si Si O O O O O O O O Si O O O Si Si O Si Si Hf O O Hf Hf O Hf O O O O O O Hf O Hf O Hf Hf O O Hf Hf O O O O Hf O O Hf O O O O Hf Hf Hf O Hf O O O O O Hf O O O O O Hf O Hf Hf O Hf O O O Hf O Hf O O O O O Hf O O O O Al Ba Al Ba Al O Al O Ba O O O O O Ba O O", "tags": "101000110010010110110100101010110101100011110110011011010001100101011000122122212221121222221212122211121121112211112121112121221111222221211121111111111111111111", "positions_angstrom": [[5.517, 9.282, 10.769], [5.356, 6.507, 5.871], [5.571, 1.463, 9.206], [4.18, 5.397, 5.71], [1.628, 4.806, 5.638], [1.114, 8.47, 7.805], [4.985, 2.142, 10.581], [6.409, 9.138, 12.053], [8.049, 5.33, 6.082], [6.78, 2.412, 8.535], [9.77, 0.575, 12.055], [6.089, 2.103, 6.018], [2.906, 4.525, 7.934], [7.331, 1.888, 11.626], [0.042, 10.028, 6.006], [9.461, 3.276, 11.837], [4.909, 6.571, 12.352], [6.75, 5.894, 5.277], [3.084, 5.571, 9.117], [9.302, 9.678, 15.392], [1.043, 8.726, 6.212], [5.563, 7.981, 9.75], [2.514, 9.02, 5.653], [9.442, 9.755, 8.339], [0.316, 1.971, 9.416], [4.476, 9.098, 7.557], [3.874, 9.377, 11.11], [7.927, 3.803, 6.591], [1.69, 10.009, 12.518], [8.487, 1.21, 6.788], [10.123, 4.332, 10.796], [1.28, 1.154, 10.433], [0.017, 8.71, 8.962], [0.275, 5.389, 11.895], [3.513, 2.834, 5.997], [0.657, 10.497, 11.382], [8.89, 1.804, 11.398], [0.571, 7.324, 5.552], [4.574, 1.642, 6.37], [4.758, 7.742, 8.391], [5.85, 2.516, 11.918], [9.255, 1.701, 9.821], [5.965, -0.012, 9.726], [7.709, 1.227, 14.912], [0.358, 5.767, 5.991], [0.614, 3.521, 9.774], [0.501, 9.213, 10.407], [5.62, 6.753, 7.453], [9.351, 6.058, 8.517], [1.769, 5.816, 10.011], [9.056, 5.045, 9.78], [4.083, 9.208, 5.976], [4.321, 5.152, 10.062], [1.782, 5.955, 11.614], [9.804, 0.37, 7.21], [9.661, 7.404, 9.319], [4.896, 7.964, 5.251], [0.142, 5.61, 7.612], [4.504, 1.344, 7.975], [10.161, 1.728, 15.859], [5.592, 2.056, 13.434], [0.369, 1.413, 7.914], [4.37, 0.25, 5.552], [4.504, 5.184, 11.68], [9.456, 5.36, 5.256], [2.063, 7.464, 12.094], [3.315, 7.041, 8.557], [2.899, 8.89, 12.297], [8.944, 0.688, 15.798], [8.207, 6.273, 7.403], [3.06, 4.377, 6.31], [7.349, 2.369, 6.999], [4.213, 6.747, 14.364], [10.231, 4.844, 23.304], [6.735, 7.651, 23.359], [6.743, 2.02, 17.926], [1.485, 8.802, 22.928], [10.233, 10.094, 23.305], [8.482, 3.551, 22.933], [3.37, 0.777, 16.085], [1.483, 7.332, 21.538], [1.482, 4.808, 21.346], [3.232, 4.844, 23.3], [10.182, 3.454, 19.482], [2.931, 4.968, 12.235], [3.233, 0.968, 21.83], [10.122, 0.695, 19.676], [8.485, 8.801, 22.933], [6.73, 2.401, 23.36], [6.732, 0.965, 21.835], [1.483, 3.552, 22.928], [8.481, 2.08, 21.546], [4.803, 2.466, 18.249], [3.234, 6.218, 21.83], [8.366, 4.678, 19.157], [4.992, 10.057, 21.347], [6.868, 8.648, 19.709], [3.234, 7.654, 23.355], [4.988, 4.808, 21.348], [4.984, 3.552, 22.93], [6.755, 3.458, 19.417], [1.529, 5.741, 17.771], [1.318, 9.833, 19.32], [8.484, 7.331, 21.544], [7.58, 5.791, 17.435], [8.567, 3.245, 17.615], [8.482, 4.805, 21.35], [3.398, 6.749, 17.781], [8.446, 9.741, 19.154], [3.028, 1.658, 17.732], [4.986, 7.332, 21.542], [10.231, 0.966, 21.832], [1.216, 0.455, 17.723], [7.474, 4.316, 14.473], [3.299, 5.839, 19.698], [6.792, 6.035, 19.734], [8.482, 10.056, 21.35], [6.229, 5.122, 15.934], [6.732, 4.842, 23.307], [8.532, 0.636, 17.464], [10.154, 8.645, 19.192], [8.71, 6.977, 14.742], [1.482, 10.057, 21.346], [10.232, 2.026, 18.006], [10.236, 7.653, 23.356], [5.258, 9.808, 19.158], [4.987, 8.802, 22.93], [1.481, 2.081, 21.539], [1.461, 4.414, 19.277], [5.026, 7.971, 18.188], [6.841, 0.717, 19.683], [10.179, 6.018, 19.563], [6.734, 6.215, 21.834], [4.984, 2.082, 21.54], [10.232, 6.217, 21.832], [6.734, 10.092, 23.309], [3.234, 10.094, 23.298], [3.03, 3.241, 19.657], [3.231, 2.404, 23.354], [5.91, 7.116, 15.173], [4.789, 4.21, 19.359], [3.299, 0.24, 19.383], [10.234, 2.403, 23.357], [10.414, 7.454, 16.717], [6.172, 3.014, 16.217], [6.794, 2.701, 14.616], [5.479, 10.145, 14.959], [8.92, 8.059, 16.074], [9.98, 4.965, 15.589], [0.426, 7.169, 18.352], [5.788, 0.17, 17.49], [6.788, 7.291, 18.427], [1.465, 3.031, 17.606], [1.545, 9.52, 15.506], [7.913, 8.419, 17.506], [2.043, 8.169, 18.506], [5.711, 4.143, 11.957], [3.012, 7.234, 15.88], [4.814, 5.242, 17.585], [7.571, 6.87, 12.653], [3.596, 8.761, 13.718], [4.557, 4.906, 14.805]]}, "run_times": ["melt and quench of 2 cells with the learned potential PET-MAD, 64 runs (162 atoms): 2,515 to 5,271 s each on 4 vCPUs (AMD EPYC, Intel Xeon).", "r²SCAN relaxation, 128 runs (162 atoms): 84 to 915 s each on 16 vCPUs (AMD EPYC, Intel Xeon).", "HSE06 single point, 4 runs (162 atoms): 379 to 1,149 s each on 16 vCPUs (AMD EPYC, Intel Xeon)."]}